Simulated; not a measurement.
{"material": "P-3m1 Sb₂Te(0001) on P6/mmm YSi₂(10-11)", "family": "joints between two conductors", "design": {"substrate": "YSi2 P6/mmm", "film": "Sb2Te", "fit": 1}, "method": "One abrupt interface between two stoichiometric slabs in vacuum, at 0 K, with the film strained to the substrate. Indices are on the axes of each space group's standard setting. Each crystal was relaxed beforehand in r²SCAN+rVV10 in VASP. The learned potential PET-MAD ranked its faces and endings, and with D3 chose the arrangement, and but for magnetic metals and some other magnets set the film's thinning and inner displacements and each slab's far face, which DFT holds as they are. r²SCAN+rVV10 in our DFT code (PAW, 480 eV, dipole correction) relaxed up to 6 Å on each side of the interface, and the same atoms of each slab alone, for up to three pairs of endings. The values are those of the pair with the highest work of separation less the cost of its two cuts, which is the potential's less what the bare slabs gain in DFT.", "check_against_measurements": {"summary": "The works were compared with published values for 30 pairs. The 6 pairs of solid elements, whose values rest on estimated surface energies, were 0.27 J/m² off (root mean square), but the 24 of a metal on a carbide, nitride or boride, mostly measured as liquid drops and then raised by 28% (the median by which the solid metals' calculated surface energies exceed their liquids' measured surface tensions), were 1.3 J/m² too high on average, and their differences hardly beat predicting none (1.15 against 1.26 J/m²). The work functions of 41 faces, nearly all of elements, were 0.31 eV off, and 0.11 eV too low on average. Works between other compounds, and the distance, are unchecked. About a fifth of the library was added after this comparison: most of its magnets, ordered alloys and semimetals, every crystal of over 24 atoms, and those with Pr, Nd or a noble gas.", "properties": {"work of separation": {"bar": "missed, with an error in a change of 1.18 J/m², against a bar of 0.45 and 1.44 for predicting no change", "least_change_taken_as_resolved": "1.45 J/m²"}, "contact potential": {"bar": "missed, with an error in a change of 0.41 eV, against a bar of 0.30 and 0.82 for predicting no change", "least_change_taken_as_resolved": "0.45 eV"}}}, "warnings": ["Nothing tests how far the two crystals would react in time, or whether this interface could be grown. Other faces, endings or oxygen contents can give very different values."], "caution": "Some of these results are doubtful; see the notes after them.", "substrate": {"formula": "YSi2", "space_group": "P6/mmm", "lattice_lengths_A": [4.067, 4.067, 3.975], "face": "(10-11)", "cells_in_the_ending": 1, "outer_planes_before_relaxing": "Si, Y at 0.4 Å, Si at 0.9 Å, Si at 2.6 Å", "on_the_relaxed_bare_face": "each element's outermost atom lies at a depth of 0.0 Å for Si and 0.7 Å for Y", "bare_work_function_eV": 4.12}, "film": {"formula": "Sb2Te", "space_group": "P-3m1", "lattice_lengths_A": [4.316, 4.316, 17.768], "face": "(0001)", "cells_in_the_ending": 1, "outer_planes_before_relaxing": "Sb, Sb at 1.5 Å", "on_the_relaxed_bare_face": "each element's outermost atom lies at a depth of 0.0 Å for Sb and 7.9 Å for Te", "note": "The lattice lengths are the unstrained crystal's, and the bare levels the strained film's.", "bare_work_function_eV": 4.38}, "fit": "8 cells of Sb₂Te(0001) on 6 of YSi₂(10-11), with [1-540] along [11-2-3], in 129.6 Å² and 162 atoms; the film is strained by +1.7% and −1.2% in the plane and −0.1% along its normal", "values": {"work_of_separation_J_per_m2": 0.66, "shortest_distance_across_A": 2.82, "contact_potential_eV": 0.26}, "standard_errors": {}, "definitions": {"work_of_separation_J_per_m2": "The energy to part the interface into two relaxed slabs, with the film still strained.", "shortest_distance_across_A": "The shortest distance between an atom of the substrate and one of the film.", "contact_potential_eV": "The film's work function less the substrate's, on the bare faces that join."}, "search": ["the learned potential PET-MAD, with D3's dispersion, relaxed 32 placings of 2 pairs of endings, and has a work of separation of 0.79 J/m² for this one", "YSi₂ ends, before relaxing and in one cell of its face, in Si, Y at 0.4 Å, Si at 0.9 Å, Si at 2.6 Å", "Sb₂Te ends, before relaxing and in one cell of its face, in Sb, Sb at 1.5 Å"], "other_endings": ["in the same DFT with Sb₂Te ending in Te, Sb at 1.7 Å, which ranks 0.11 J/m² behind: contact potential +0.35 eV and work of separation 0.55 J/m², with a bare work function of 4.47 eV for Sb₂Te and Te–Si nearest across (its joined cell's furthest atom, of Te, moved 0.24 Å)"], "bonding": "shortest distance across 2.82 Å (Sb–Si, the film's atom first); contacts within 1.17 times their covalent radii and 0.7 Å of both atoms' shortest: Sb–Si 2.3 per nm² at 2.82–2.92 Å, Sb–Y 4.6 per nm² at 3.12–3.52 Å", "structure": {"cell_A": [[-4.067, 10.622, 0.0], [-10.167, -5.311, 0.0], [0.0, 0.0, 43.2]], "symbols": "Si Y Si Si Y Si Si Y Si Si Y Si Si Y Si Si Y Si Si Y Si Si Y Si Si Y Si Si Y Si Si Y Si Si Y Si Si Y Si Si Y Si Si Y Si Si Y Si Si Y Si Si Y Si Si Y Si Si Y Si Si Y Si Si Y Si Si Y Si Si Y Si Si Y Si Si Y Si Si Y Si Si Y Si Si Y Si Si Y Si Te Sb Te Sb Te Sb Sb Sb Sb Te Sb Te Sb Te Sb Sb Sb Sb Te Sb Te Sb Te Sb Sb Sb Sb Te Sb Te Sb Te Sb Sb Sb Sb Te Sb Te Sb Te Sb Sb Sb Sb Te Sb Te Sb Te Sb Sb Sb Sb Te Sb Te Sb Te Sb Sb Sb Sb Te Sb Te Sb Te Sb Sb Sb Sb", "substrate_atoms": 90, "positions_from_the_learned_potential_A": [[-4.07, -1.77, 7.09], [-6.11, 6.7, 7.8], [-2.03, -0.86, 7.91], [-8.13, 5.81, 9.86], [-4.06, -1.72, 10.28], [-6.1, 6.63, 10.71], [-6.1, 8.22, 12.45], [-8.13, 5.95, 12.89], [-4.07, -1.63, 13.33], [-4.09, -0.07, 15.08], [-6.09, 8.29, 15.5], [-8.13, 6.08, 15.91], [-8.14, 7.5, 17.79], [-10.17, 5.26, 17.99], [-6.1, 8.36, 18.69], [-6.1, 3.54, 7.09], [-4.07, 1.39, 7.8], [-4.06, 4.45, 7.91], [-6.1, 0.49, 9.86], [-6.1, 3.59, 10.28], [-4.06, 1.32, 10.71], [-4.07, 2.91, 12.45], [-6.1, 0.64, 12.89], [-6.1, 3.68, 13.33], [-6.08, 5.29, 15.06], [-4.09, 2.98, 15.46], [-6.1, 0.74, 15.98], [-6.05, 2.24, 17.79], [-8.09, -0.07, 18.16], [-4.02, 3.11, 18.69], [-4.07, 8.85, 7.09], [-12.21, 1.39, 7.8], [-12.2, 4.45, 7.91], [-4.07, 5.81, 9.86], [-4.06, 8.9, 10.28], [-12.2, 1.32, 10.71], [-12.2, 2.91, 12.45], [-4.07, 5.95, 12.89], [-4.07, 9.0, 13.33], [-4.08, 10.57, 15.06], [-12.17, 2.99, 15.5], [-4.03, 6.07, 15.94], [-4.02, 7.51, 17.82], [-6.05, 5.28, 18.0], [-12.15, 3.11, 18.7], [-2.03, 3.54, 7.09], [-10.17, -3.92, 7.8], [-10.16, -0.86, 7.91], [-2.03, 0.49, 9.86], [-2.03, 3.59, 10.28], [-10.16, -3.99, 10.71], [-10.17, -2.4, 12.45], [-2.03, 0.64, 12.89], [-2.03, 3.68, 13.33], [-12.17, -0.04, 15.08], [-10.19, -2.34, 15.47], [-2.06, 0.74, 15.9], [-2.04, 2.19, 17.74], [-4.06, -0.09, 18.08], [-10.2, -2.31, 18.72], [-10.17, 3.54, 7.09], [-8.14, 1.39, 7.8], [-8.13, 4.45, 7.91], [-10.17, 0.49, 9.86], [-10.16, 3.59, 10.28], [-8.13, 1.32, 10.71], [-8.13, 2.91, 12.45], [-10.17, 0.64, 12.89], [-10.17, 3.68, 13.33], [-10.16, 5.28, 15.05], [-8.12, 2.99, 15.49], [-10.13, 0.76, 15.98], [-10.08, 2.23, 17.84], [-12.13, -0.07, 18.06], [-8.07, 3.2, 18.7], [-8.13, -1.77, 7.09], [-10.17, 6.7, 7.8], [-6.1, -0.86, 7.91], [-12.2, 5.81, 9.86], [-8.13, -1.72, 10.28], [-10.16, 6.63, 10.71], [-6.1, -2.4, 12.45], [-12.2, 5.95, 12.89], [-8.13, -1.63, 13.33], [-8.13, -0.06, 15.1], [-6.12, -2.34, 15.49], [-12.22, 6.07, 15.9], [-8.17, -3.13, 17.76], [-4.09, 10.54, 18.01], [-6.14, -2.32, 18.74], [-6.32, -3.15, 36.11], [-12.35, 5.94, 34.44], [-8.73, -2.23, 32.48], [-6.4, -3.1, 30.56], [-12.42, 5.98, 28.88], [-8.75, -2.22, 26.32], [-6.4, -3.04, 24.79], [-12.42, 6.02, 22.59], [-8.75, -2.06, 21.14], [-6.07, 8.13, 36.11], [-8.02, 6.6, 34.44], [-4.41, -1.57, 32.48], [-6.14, 8.19, 30.56], [-8.1, 6.65, 28.88], [-4.43, -1.56, 26.32], [-6.14, 8.23, 24.8], [-8.1, 6.68, 22.53], [-4.47, -1.4, 21.07], [-11.91, 3.49, 36.11], [-3.7, 7.27, 34.44], [-4.16, 9.72, 32.48], [-11.99, 3.54, 30.56], [-3.77, 7.31, 28.88], [-4.18, 9.73, 26.32], [-12.0, 3.57, 24.8], [-3.82, 7.3, 22.49], [-4.24, 9.82, 21.07], [-7.59, 4.15, 36.11], [-9.55, 2.62, 34.44], [-10.01, 5.07, 32.48], [-7.67, 4.21, 30.56], [-9.62, 2.66, 28.88], [-10.02, 5.08, 26.32], [-7.7, 4.22, 24.79], [-9.68, 2.63, 22.49], [-10.09, 5.14, 21.08], [-3.27, 4.81, 36.11], [-5.23, 3.28, 34.44], [-5.68, 5.73, 32.48], [-3.35, 4.87, 30.56], [-5.3, 3.33, 28.88], [-5.7, 5.74, 26.32], [-3.39, 4.85, 24.79], [-5.34, 3.28, 22.56], [-5.79, 5.73, 21.06], [-9.12, 0.17, 36.11], [-11.07, -1.37, 34.44], [-11.53, 1.08, 32.48], [-9.19, 0.22, 30.56], [-11.15, -1.32, 28.88], [-11.55, 1.1, 26.32], [-9.22, 0.21, 24.81], [-11.08, -1.26, 22.68], [-11.68, 1.1, 20.97], [-4.8, 0.83, 36.11], [-6.75, -0.7, 34.44], [-7.21, 1.75, 32.48], [-4.87, 0.89, 30.56], [-6.82, -0.66, 28.88], [-7.23, 1.76, 26.32], [-4.89, 0.88, 24.83], [-6.72, -0.66, 22.74], [-7.39, 1.69, 20.96], [-10.64, -3.82, 36.11], [-2.43, -0.04, 34.44], [-2.89, 2.41, 32.48], [-10.72, -3.76, 30.56], [-2.5, 0.01, 28.88], [-2.91, 2.42, 26.32], [-10.72, -3.73, 24.81], [-2.46, -0.0, 22.67], [-2.94, 2.49, 21.15]], "relaxed_positions_A": [[-4.07, -1.77, 7.09], [-6.11, 6.7, 7.8], [-2.03, -0.86, 7.91], [-8.13, 5.81, 9.86], [-4.06, -1.72, 10.28], [-6.1, 6.63, 10.71], [-6.1, 8.22, 12.45], [-8.13, 5.95, 12.89], [-4.07, -1.63, 13.33], [-4.12, -0.08, 15.1], [-6.11, 8.29, 15.51], [-8.15, 6.07, 15.95], [-8.18, 7.48, 17.85], [-10.19, 5.26, 18.02], [-6.14, 8.34, 18.71], [-6.1, 3.54, 7.09], [-4.07, 1.39, 7.8], [-4.06, 4.45, 7.91], [-6.1, 0.49, 9.86], [-6.1, 3.59, 10.28], [-4.06, 1.32, 10.71], [-4.07, 2.91, 12.45], [-6.1, 0.64, 12.89], [-6.1, 3.68, 13.33], [-6.11, 5.26, 15.09], [-4.1, 2.98, 15.47], [-6.13, 0.75, 15.97], [-6.05, 2.21, 17.83], [-8.1, -0.03, 18.1], [-4.03, 3.05, 18.73], [-4.07, 8.85, 7.09], [-12.21, 1.39, 7.8], [-12.2, 4.45, 7.91], [-4.07, 5.81, 9.86], [-4.06, 8.9, 10.28], [-12.2, 1.32, 10.71], [-12.2, 2.91, 12.45], [-4.07, 5.95, 12.89], [-4.07, 9.0, 13.33], [-4.1, 10.55, 15.09], [-12.2, 2.98, 15.51], [-4.05, 6.05, 15.98], [-4.06, 7.5, 17.87], [-6.09, 5.27, 18.04], [-12.19, 3.09, 18.7], [-2.03, 3.54, 7.09], [-10.17, -3.92, 7.8], [-10.16, -0.86, 7.91], [-2.03, 0.49, 9.86], [-2.03, 3.59, 10.28], [-10.16, -3.99, 10.71], [-10.17, -2.4, 12.45], [-2.03, 0.64, 12.89], [-2.03, 3.68, 13.33], [-12.19, -0.06, 15.1], [-10.2, -2.33, 15.49], [-2.08, 0.73, 15.93], [-2.05, 2.17, 17.78], [-4.08, -0.08, 18.06], [-10.22, -2.3, 18.77], [-10.17, 3.54, 7.09], [-8.14, 1.39, 7.8], [-8.13, 4.45, 7.91], [-10.17, 0.49, 9.86], [-10.16, 3.59, 10.28], [-8.13, 1.32, 10.71], [-8.13, 2.91, 12.45], [-10.17, 0.64, 12.89], [-10.17, 3.68, 13.33], [-10.19, 5.26, 15.08], [-8.16, 2.99, 15.49], [-10.16, 0.76, 16.01], [-10.12, 2.21, 17.89], [-12.16, -0.04, 18.07], [-8.09, 3.14, 18.67], [-8.13, -1.77, 7.09], [-10.17, 6.7, 7.8], [-6.1, -0.86, 7.91], [-12.2, 5.81, 9.86], [-8.13, -1.72, 10.28], [-10.16, 6.63, 10.71], [-6.1, -2.4, 12.45], [-12.2, 5.95, 12.89], [-8.13, -1.63, 13.33], [-8.16, -0.07, 15.11], [-6.13, -2.32, 15.51], [-12.23, 6.06, 15.94], [-8.2, -3.14, 17.82], [-4.1, 10.55, 18.03], [-6.18, -2.31, 18.76], [-6.29, -3.18, 36.27], [-12.32, 5.91, 34.6], [-8.71, -2.26, 32.64], [-6.37, -3.12, 30.72], [-12.39, 5.96, 29.04], [-8.73, -2.25, 26.48], [-6.37, -3.1, 24.94], [-12.41, 5.99, 22.66], [-8.76, -2.1, 21.23], [-6.04, 8.11, 36.27], [-8.0, 6.58, 34.6], [-4.39, -1.6, 32.64], [-6.11, 8.16, 30.72], [-8.07, 6.62, 29.04], [-4.4, -1.58, 26.48], [-6.11, 8.19, 24.95], [-8.1, 6.67, 22.58], [-4.49, -1.44, 21.14], [-11.89, 3.46, 36.27], [-3.68, 7.24, 34.6], [-4.13, 9.69, 32.64], [-11.96, 3.52, 30.72], [-3.75, 7.29, 29.04], [-4.15, 9.7, 26.48], [-11.96, 3.53, 24.96], [-3.8, 7.3, 22.55], [-4.23, 9.8, 21.13], [-7.56, 4.13, 36.27], [-9.52, 2.59, 34.6], [-9.98, 5.04, 32.64], [-7.64, 4.18, 30.72], [-9.59, 2.64, 29.04], [-10.0, 5.05, 26.48], [-7.65, 4.19, 24.96], [-9.66, 2.62, 22.53], [-10.09, 5.12, 21.14], [-3.24, 4.79, 36.27], [-5.2, 3.26, 34.6], [-5.66, 5.71, 32.64], [-3.32, 4.85, 30.72], [-5.27, 3.3, 29.04], [-5.68, 5.72, 26.48], [-3.33, 4.83, 24.95], [-5.33, 3.29, 22.65], [-5.77, 5.73, 21.12], [-9.09, 0.14, 36.27], [-11.05, -1.39, 34.6], [-11.5, 1.06, 32.64], [-9.16, 0.2, 30.72], [-11.12, -1.34, 29.04], [-11.52, 1.07, 26.48], [-9.17, 0.19, 24.96], [-11.1, -1.26, 22.81], [-11.62, 1.06, 21.05], [-4.77, 0.81, 36.27], [-6.73, -0.73, 34.6], [-7.18, 1.72, 32.64], [-4.84, 0.86, 30.72], [-6.8, -0.68, 29.04], [-7.2, 1.74, 26.48], [-4.86, 0.85, 24.97], [-6.76, -0.66, 22.83], [-7.3, 1.69, 21.06], [-10.61, -3.84, 36.27], [-2.41, -0.06, 34.6], [-2.86, 2.39, 32.64], [-10.69, -3.79, 30.72], [-2.48, -0.02, 29.04], [-2.88, 2.4, 26.48], [-10.7, -3.78, 24.95], [-2.47, -0.0, 22.73], [-2.9, 2.49, 21.25]], "largest_force_eV_per_A": 0.022}, "notes_on_the_results": {"warnings": ["Sb₂Te has few states at its Fermi level, which its faces, strain or doping can therefore move, and it's calculated without spin–orbit coupling."]}, "run_times": ["structure search with the learned potential PET-MAD and D3 (162 atoms): 198 s on 16 vCPUs (AMD EPYC).", "r²SCAN+rVV10 relaxation of a slab in our DFT code, 5 runs (72 to 162 atoms): 84 to 746 s each on 16 vCPUs (AMD EPYC, Intel Xeon).", "r²SCAN+rVV10 single point of a slab in our DFT code, 2 runs (162 atoms): 935 to 1,061 s each on 60 vCPUs (Intel Xeon).", "r²SCAN+rVV10 single point of a slab in our DFT code, 3 runs (72 to 90 atoms): 200 to 293 s each on 16 vCPUs (Intel Xeon)."]}